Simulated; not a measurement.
{"formula": "C11H13N2O2PS", "space_group": "P-1", "property": "band gap", "method": {"name": "HSE06, without phonons or spin–orbit coupling, but for the values that name the coupling", "program": "dft", "known_error": "In our tests on crystals of molecules or rare-gas atoms, HSE06's gap was 2 to 4.6 eV narrower than our G₀W₀'s and 3.8 narrower than one measured band gap, though 0.3 above one edge of absorption."}, "notes": ["Coordinates of k are in the reciprocal axes of the conventional cell."], "structure": {"cell": {"a": 6.813, "b": 9.796, "c": 10.185, "alpha": 61.21, "beta": 77.49, "gamma": 83.14}, "sites": [["C", "2i", 0.1048, 0.254, 0.059], ["C", "2i", 0.1094, 0.1044, 0.1824], ["C", "2i", 0.1123, 0.657, 0.601], ["C", "2i", 0.2045, 1.0008, 0.8309], ["C", "2i", 0.2073, 0.9304, 0.4411], ["C", "2i", 0.2241, 0.0751, 0.2935], ["C", "2i", 0.2198, 0.3702, 0.0436], ["C", "2i", 0.3102, 0.1417, 0.693], ["C", "2i", 0.3154, 0.5745, 0.6167], ["C", "2i", 0.343, 0.1933, 0.2726], ["C", "2i", 0.3429, 0.3396, 0.1482], ["H", "2i", 0.0003, 0.5828, 0.6061], ["H", "2i", 0.0118, 0.2774, 0.976], ["H", "2i", 0.0576, 0.6888, 0.6915], ["H", "2i", 0.2045, 1.0021, 0.9376], ["H", "2i", 0.2137, 0.4862, 0.9485], ["H", "2i", 0.2735, 0.8921, 0.8371], ["H", "2i", 0.3022, 0.4652, 0.7228], ["H", "2i", 0.3614, 0.1178, 0.597], ["H", "2i", 0.3681, 0.5464, 0.5236], ["H", "2i", 0.4264, 0.646, 0.6166], ["H", "2i", 0.4313, 0.184, 0.7177], ["H", "2i", 0.4339, 0.167, 0.3573], ["H", "2i", 0.4328, 0.431, 0.1348], ["P", "2i", 0.0615, 0.7981, 0.3051], ["O", "2i", 0.1584, 0.2674, 0.6519], ["O", "2i", 0.2675, 0.9225, 0.5499], ["N", "2i", 0.001, 0.9843, 0.1987], ["N", "2i", 0.1177, 0.8032, 0.4557], ["S", "2i", 0.2601, 0.6911, 0.2205]], "relaxed_in": "r²SCAN+rVV10", "starting_structure": "a measured one from the Crystallography Open Database"}, "values": {"band_gap_eV": 4.03, "gap_type": "indirect, but nearly direct", "valence_top_at": "zone-boundary point k = (0.5, 0, 0)", "conduction_bottom_at": "zone-boundary point k = (0.5, 0, 0.5)", "least_direct_gap_eV": 4.04, "least_direct_gap_at": "zone-boundary point k = (0.5, 0, 0.5)", "band_gap_with_spin_orbit_eV": 4.03}, "ground_state": {"method": "r²SCAN+rVV10", "program": "dft", "energy_above_hull_meV_per_atom": 201, "band_gap_eV": 3.22, "magnetic_order": "none"}, "notes_on_the_results": {"notes": ["Spin–orbit coupling doesn't change the gap in r²SCAN on this structure, and so is taken not to change HSE06's.", "The remaining notes are on the crystal's structure and ground state.", "Its volume ends 7% smaller than in the measured structure from which it began. The calculation leaves out thermal and zero-point expansion."]}, "run_times": {"this_property": ["HSE06 single point with band energies (60 atoms, 12 k-points, bands at 6 k-points): 23 s on 16 vCPUs (AMD EPYC).", "r²SCAN single point, 2 runs (60 atoms): 12 s (24 k-points) and 18 s (80 k-points) on 16 vCPUs.", "r²SCAN single point with band energies, 3 runs (60 atoms, 24 k-points): from 7 s (bands at 15 k-points) to 17 s (bands at 77 k-points) on 16 vCPUs (AMD EPYC), summing to 38 s.", "r²SCAN+SOC single point with band energies (60 atoms, 24 k-points, with a search for the band edges over many further k-points): 22 s on 16 vCPUs (AMD EPYC).", "Together these used 30 vCPU-minutes.", "Of these, the runs added for a study of the band edges with spin–orbit coupling (methods run: r²SCAN, r²SCAN+SOC) used 24 vCPU-minutes.", "A calculation may also rest on runs that weren't added for it."]}}